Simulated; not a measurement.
{"formula": "FePt2Cu", "space_group": "Pmmm", "property": "optical response and colour of a metal", "method": {"name": "r²SCAN", "program": "dft", "known_error": "In our tests on 21 metals, its reflectance near 633 nm missed the measured one by 4 percentage points in the median, but by 19 to 28 in copper, TiN and AuAl₂, and in an earlier test by 38 in VN."}, "notes": ["The spectrum is that of independent particles, without local fields or spin–orbit coupling. The free electrons' damping isn't calculated, but taken as 0.1 eV. The transitions between bands are smeared by 0.1 eV, and their lifetimes, which would smooth peaks and dips, are left out.", "A reflectance is a flat surface's at normal incidence, and the colour is that of its mirror reflection in daylight. They and ε are means over polarisations. The film is free-standing and has that mean ε, and the sunlight is AM1.5G. The sphere is far smaller than the wavelength, and a value for a range is a mean over photon energy.", "r²SCAN puts the filled d bands of Cu too high, so any transitions from them begin too low, in a true metal by some tenths of an eV. These are the figures of the magnetic order that is given, and can change much with that order. The plasma energy and colour can be far off if the moments are false.", "The lowest plasmon is taken as the first energy at which ε₁ rises through zero with an ε₂ under 2, or under 5 if that zero is sharp.", "The remaining notes are on the crystal's structure and ground state.", "r²SCAN puts the magnetic metals Cr, Fe and Co too low in energy beside many of their compounds, so one that has been made can seem unstable, most of all where that element is among its competing phases.", "r²SCAN can give a metal moments that are too large, or that the real one lacks, and can choose the wrong order."], "caution": "The crystal's structure or ground state is in some doubt; see the notes after the results.", "values": {"unscreened_plasma_energy_of_free_electrons_eV": 6.52, "least_unscreened_plasma_energy_over_polarisations_eV": 5.83, "polarisation_of_plasmon_and_onset": "along a", "lowest_plasmon_eV": null, "interband_onset_eV": null, "reflectance_percent": {"450 nm": 64, "550 nm": 62, "633 nm": 61, "650 nm": 62}, "permittivity_at_633_nm": {"ε1": -3.2, "ε2": 30}, "interband_ε2": {"0.5 eV": 17, "0.75 eV": 18, "1 eV": 22, "1.25 eV": 28, "1.5 eV": 30, "2 eV": 28, "3 eV": 16, "5 eV": 5.9}, "plasmonic_quality_−ε1/ε2_at_633_nm": 0.11, "colour_CIELAB": {"L*": 83, "a*": -1, "b*": -1, "C*": 2}, "sunlight_absorbed_by_an_opaque_piece_percent": 35, "daylight_through_a_10_nm_film_percent": 15, "width_of_hyperbolic_range_eV": 0.0, "absorption_of_a_small_sphere_in_water_um2_per_um3": {"400 to 700 nm": 11, "700 to 1350 nm": 4.6}, "mean_interband_ε2_from_800_to_2500_nm": 23}, "structure": {"cell": {"a": 2.77, "b": 3.555, "c": 5.562}, "sites": [["Fe", "1a", 0, 0, 0], ["Pt", "2t", 0.5, 0.5, 0.2511], ["Cu", "1c", 0, 0, 0.5]], "relaxed_in": "r²SCAN", "starting_structure": "a calculated one from the Alexandria database"}, "ground_state": {"method": "r²SCAN", "program": "dft", "energy_above_hull_meV_per_atom": 16, "magnetic_order": "ferromagnetic"}, "notes_on_the_results": {"notes": ["The free electrons' plasma energy is 6.52 eV (7.2 along a, 6.5 along b and 5.8 along c). The plasmon is given for light polarised along a, where the crystal conducts best. That polarisation's ε₁ first rises through zero at 1.92 eV, but with an ε₂ of 25 that is too damped to count as a plasmon. That polarisation has no plasmon up to 24 eV.", "Up to 8 eV, the mean ε₂ of the transitions between bands has a local peak of 32 at 1.8 eV. For light polarised along a, the ε₂ of the transitions between bands is already over 1 at 0.3 eV, the lowest energy that is looked at, so no onset is given.", "At 633 nm, by axis, ε is 0.17 + 25i along a, −4.9 + 28i along b and −4.8 + 36i along c. Depending on the polarisation, it reflects 57% along a, 62% along b and 65% along c, a contrast of 8 points.", "The absorption of a small sphere of it in water has no strong, clear peak between 0.5 and 5 eV, but rises to 87 μm² per μm³ by 5 eV. The sphere's plasmon needs ε₁ near −3.5 and a small ε₂.", "From 0.98 eV to 1.82 eV, ε₁ is negative for one polarisation and positive for another, and that is the widest of several such stretches. But to count as hyperbolic it has to be larger in size than ε₂ in both, and no such range is 0.05 eV wide. Within that stretch it comes nearest at 1.23 eV, where ε is −8.2 + 25i along a, −3.0 + 35i along b and 10 + 31i along c.", "The remaining notes are on the crystal's structure and ground state.", "The crystal lies 16 meV per atom above another structure of this formula, one from OQMD in space group I4/mmm."]}, "run_times": {"this_property": ["r²SCAN single point with independent-particle optics (4 atoms, 3,808 k-points, 1,904-point k-mesh for the optics, 73 bands, k·p interpolation between the k-points, spin-polarised): 68 s on 16 vCPUs (AMD EPYC)."]}}